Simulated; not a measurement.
{"film": "amorphous La₂Hf₂O₇", "guest": "Pd", "charge": "0", "method": "Plane-wave PAW DFT in our DFT code, at Γ, in fixed periodic cells with one added atom of the guest. Many starts were proposed by a learned potential, and r²SCAN found every structure here, with a cutoff of 330 eV, coarse grids and a held total spin. Energies are single points at those structures, with a free spin and the program's search for lower electronic states, in r²SCAN, r²SCAN+rVV10 and PBEsol at 570 eV, and in HSE06 and DD-PBE0 at 510 eV. (The cutoffs are smooth, and the program's warnings quote their upper ends, 10% higher.) Another method may prefer another site, spin or path than r²SCAN's. DD-PBE0 is PBE0 with 1/ε∞ of exact exchange, here 0.24. A full shell with a wide gap was tested for a magnetic state only in r²SCAN. There is no spin–orbit coupling, and no thermal or zero-point term. A cell's highest filled and lowest empty Kohn–Sham levels are given where they lie at the guest, shifted for its images, which can put them outside the gap.", "cells": "The film is modelled by 6 periodic cells, with no surface, which were chosen from 8 for a low energy and a wide gap. First the learned potential PET-MAD-S 1.6 quenched them from the melt at a median rate of about 80 K/ps, with springs to keep hot anions from pairing. r²SCAN, in an earlier build of our DFT code, then aged each by keeping whichever of over 100 local disturbances lowered it, and r²SCAN+rVV10 relaxed it to zero stress. This record uses 2 of them.", "check_against_measurements": "This film and charge haven't been checked. In the method's main check, which it missed, singly charged ions' barriers in SiO₂ and As₂Se₃ were about a quarter too low. Six looser comparisons were from 56% too low to 31% too high, and four disputed or doubtful measurements were missed by factors of 2 to 9.", "known_errors": "Cells' barriers scatter by a median 21% of their mean. A missed chain leaves a barrier too high, and a missed site too low. Searched twice as hard from another seed, 11 barriers under 2.8 eV moved by a mean of 7% (37% at worst). Higher ones are usually too high: 11 moved by a mean of 12% (39% at worst), mostly downwards. The RPA, at r²SCAN's structures, differed from 113 full shells' barriers by a mean of 4%, and VASP's r²SCAN from 14 barriers by 1%. In cells four times as large, 9 barriers at charge +1 moved by a mean of 1.4%, and 3 other saddles weren't found again. Real films have rarer and deeper traps, and other defects, than a few small cells do.", "film_alone": {"atoms_in_a_cell": {"Hf": 20, "La": 20, "O": 70}, "density_g_per_cm3": 7.73, "r²SCAN_permittivity_at_Γ_as_a_median_of_three_cells": {"static": 21.91, "optical": 4.13}, "gap_at_Γ_eV": {"r²SCAN": 4.1, "r²SCAN+rVV10": 4.03, "PBEsol": 3.6, "HSE06": 5.19, "DD-PBE0": 5.84}}, "definitions": "A cell's barrier is the highest top on the lowest chain of hops found that takes the guest from its lowest site to a site at least 10 Å away, and counts from the lowest site. The search, in r²SCAN, pulled the guest from the low sites in many directions, ran elastic bands between some of them, converged the saddles that mattered, and relaxed to both sides of each. The other methods were run only at the first site and r²SCAN's one or two highest tops, so they can miss their own highest. It's that atom's own barrier, with no field and no other defect. The charge is the whole cell's, and the barrier has no correction for its images. The film's strain energy is that of its atoms as they stand, with the guest taken away, over the untouched film. Its lasting change compares the last site with the first, each emptied and relaxed. Two of the film's atoms count as bonded up to 0.33 Å over their covalent radii's sum, unless both are Si, Ge, B or P and they share two or more N, O or C neighbours. A bond is listed as broken or made only if their distance also changes by over 0.5 Å, and a metal's contacts with metals, Si or Ge aren't listed.", "this_charge's_mean_energy_over_the_stablest_at_mid-gap_eV": {"r²SCAN": 0.0, "HSE06": 0.0}, "mean_barrier_eV": {"r²SCAN": 1.69, "r²SCAN+rVV10": 1.72, "PBEsol": 1.37, "HSE06": 1.61, "DD-PBE0": 1.64}, "methods_spread_percent_of_r²SCAN's": 21, "methods_agree_on_the_cells'_order": true, "rates": {"about": "log₁₀ of the rate a second of such a move, from each method's mean barrier, with an assumed prefactor of 10¹³ a second, no field, and the film and the charge unchanged. An error of 0.2 eV is 1.5 powers of ten at 400 °C.", "100 °C": {"r²SCAN": -9.8, "r²SCAN+rVV10": -10.2, "PBEsol": -5.5, "HSE06": -8.7, "DD-PBE0": -9.1, "r²SCAN's_slowest_and_fastest_cells": [-11.8, -7.9]}, "400 °C": {"r²SCAN": 0.3, "r²SCAN+rVV10": 0.1, "PBEsol": 2.7, "HSE06": 0.9, "DD-PBE0": 0.7, "r²SCAN's_slowest_and_fastest_cells": [-0.8, 1.4]}}, "by_cell": {"cell 1": {"search": "4 paths that a learned potential proposed, 351 pulls and 13 bands met 104 sites and 28 converged saddles, in 10,419 force calls, of which the last 3,684 gained little or nothing.", "barrier_eV": {"r²SCAN": 1.55, "r²SCAN+rVV10": 1.58, "PBEsol": 1.28, "HSE06": 1.49, "DD-PBE0": 1.51}, "r²SCAN": {"lowest_site": {"film's_bonds_changed": {"broken": {"Hf–O": 1, "La–O": 7}, "made": {"Hf–O": 1, "La–O": 6}}, "neighbours_Å": "O 2.06, O 2.08, La 3.31", "guest's_Bader_charge_e": -0.09, "cell's_moment_μB": 0, "highest_filled_level": {"over_the_film's_valence_edge_eV": 1.06, "share_on_the_guest": 0.67}, "film's_strain_energy_eV": 0.39, "atoms_within_3.6_Å_of_the_guest_xyz": "O 1.37 1.31 0.82; O -1.62 -1.12 -0.67; O -1.67 2.33 -0.46; Hf -2.59 0.61 -1.43; La -1.94 -1.49 1.86; Hf 3.05 0.38 0.23; O -1.50 0.66 2.68; La 0.80 -2.16 -2.37; O 3.05 -1.54 0.48; Hf -2.22 2.16 1.54; La 0.72 3.42 -0.20; O 2.93 0.87 -1.74"}, "highest_top": {"distance_from_the_lowest_site_Å": 10.6, "film's_bonds_changed_since_then": {"broken": {"Hf–O": 1, "La–O": 6}, "made": {"Hf–O": 1, "La–O": 7}}, "neighbours_Å": "O 2.17, O 2.21, O 2.52, La 2.56, Hf 2.61", "guest's_Bader_charge_e": 0.06, "cell's_moment_μB": 0, "highest_filled_level": {"over_the_film's_valence_edge_eV": 1.21, "share_on_the_guest": 0.66}, "film's_strain_energy_eV": 0.59, "atoms_within_3.6_Å_of_the_guest_xyz": "O -0.80 1.98 0.39; O 1.38 -1.65 0.53; O -1.88 -0.66 1.54; La 2.21 0.08 -1.29; Hf 0.00 -1.67 2.00; O -2.09 0.70 -1.65; Hf -2.73 1.08 0.53; Hf -0.92 2.40 -1.67; O 1.07 0.01 2.90; O 0.89 2.09 -2.18; O 1.15 -1.55 -2.75; O -1.96 -2.17 -1.88; O 3.38 0.68 0.70; O -1.10 -3.21 1.09; La 0.04 2.49 2.56"}, "hops": [{"top_eV": 0.56, "neighbours_at_the_top_Å": "O 2.09, O 2.29, La 2.96, La 2.98", "next_site_eV": 0.06, "neighbours_there_Å": "O 2.11, O 2.14, La 2.87, La 2.90, La 3.32", "guest_moves_Å": 1.7, "film's_largest_move_Å": 1.2, "lesser_sites_passed": 3}, {"top_eV": 1.51, "neighbours_at_the_top_Å": "O 2.15, O 2.22, La 2.75, La 2.84", "next_site_eV": 0.77, "neighbours_there_Å": "O 1.98, O 2.02, La 3.09", "guest_moves_Å": 3.4, "film's_largest_move_Å": 0.8}, {"top_eV": 1.41, "neighbours_at_the_top_Å": "O 2.23, O 2.55, O 2.61, La 2.65, La 3.33", "next_site_eV": 0.91, "neighbours_there_Å": "O 2.17, O 2.21, La 2.76", "guest_moves_Å": 2.3, "film's_largest_move_Å": 0.7, "lesser_sites_passed": 2}, {"top_eV": 1.54, "neighbours_at_the_top_Å": "O 2.11, O 2.14, O 2.25, La 2.66", "next_site_eV": 1.01, "neighbours_there_Å": "O 2.02, O 2.06, O 2.57, La 2.72", "guest_moves_Å": 2.4, "film's_largest_move_Å": 1.2}, {"top_eV": 1.42, "neighbours_at_the_top_Å": "O 2.18, O 2.20, O 2.44, La 2.61, La 2.88, La 3.07", "next_site_eV": 0.46, "neighbours_there_Å": "O 2.14, O 2.25, La 3.00, La 3.04, La 3.24", "guest_moves_Å": 3.1, "film's_largest_move_Å": 1.2, "lesser_sites_passed": 1}, {"top_eV": 1.55, "neighbours_at_the_top_Å": "O 2.17, O 2.21, O 2.52, La 2.56, Hf 2.61", "next_site_eV": 0.94, "neighbours_there_Å": "O 2.22, O 2.35, O 2.49, O 2.60, La 2.77, Hf 2.88", "guest_moves_Å": 4.5, "film's_largest_move_Å": 0.4, "lesser_sites_passed": 2}], "film's_bonds_changed_at_the_end": {"broken": {"Hf–O": 1, "La–O": 5}, "made": {"Hf–O": 1, "La–O": 7}}, "lasting_change_in_the_film_eV": -0.07}}, "cell 2": {"search": "4 paths that a learned potential proposed, 466 pulls and 19 bands met 158 sites and 55 converged saddles, in 14,943 force calls, of which the last 3,784 gained little or nothing.", "barrier_eV": {"r²SCAN": 1.84, "r²SCAN+rVV10": 1.87, "PBEsol": 1.46, "HSE06": 1.73, "DD-PBE0": 1.77}, "r²SCAN": {"lowest_site": {"film's_bonds_changed": {"broken": {"Hf–O": 1, "La–O": 7}, "made": {"Hf–O": 2, "La–O": 4}}, "neighbours_Å": "O 2.12, O 2.14, La 2.89, La 3.01", "guest's_Bader_charge_e": -0.04, "cell's_moment_μB": 0, "highest_filled_level": {"over_the_film's_valence_edge_eV": 0.83, "share_on_the_guest": 0.68}, "film's_strain_energy_eV": 0.4, "atoms_within_3.6_Å_of_the_guest_xyz": "O 0.78 -1.25 1.52; O -0.83 1.16 -1.59; La -0.06 -1.09 -2.67; La 1.68 2.05 -1.42; O 2.85 0.46 0.88; La -1.50 -1.14 2.36; O -2.74 0.67 1.28; La -1.93 2.55 0.30; O 2.40 -0.47 -2.15; O 0.13 0.86 3.20; Hf 1.95 -0.03 2.72; O 0.34 3.54 -0.15"}, "highest_top": {"distance_from_the_lowest_site_Å": 8.4, "film's_bonds_changed_since_then": {"broken": {"Hf–O": 2, "La–O": 6}, "made": {"Hf–O": 1, "La–O": 7}}, "neighbours_Å": "O 2.24, O 2.29, O 2.40, La 2.58, O 2.65, La 2.69, Hf 2.73", "guest's_Bader_charge_e": 0.06, "cell's_moment_μB": 0, "highest_filled_level": {"over_the_film's_valence_edge_eV": 1.21, "share_on_the_guest": 0.57}, "film's_strain_energy_eV": 1.06, "atoms_within_3.6_Å_of_the_guest_xyz": "O -0.12 2.23 -0.16; O 0.83 -2.13 0.05; O 1.62 0.91 -1.51; La -0.99 -1.69 -1.67; O 1.88 0.45 1.81; La -0.18 -1.09 2.46; Hf 1.99 1.84 0.31; O -2.52 0.69 0.86; Hf -2.12 1.73 -1.02; O -2.97 -0.12 -1.59; La 3.04 -1.41 0.89; O -1.11 1.74 -2.80"}, "hops": [{"top_eV": 1.41, "top_is": "the highest point of a pull or a band, as no saddle converged", "neighbours_at_the_top_Å": "O 2.12, O 2.29, O 2.61, La 2.70, La 2.74, La 2.99", "next_site_eV": 0.65, "neighbours_there_Å": "O 2.09, O 2.10, La 2.74, La 3.06", "guest_moves_Å": 0.2, "film's_largest_move_Å": 1.3}, {"top_eV": 1.2, "neighbours_at_the_top_Å": "O 2.18, O 2.49, La 2.53, O 2.57", "next_site_eV": 0.7, "neighbours_there_Å": "O 2.01, O 2.09, La 2.75", "guest_moves_Å": 1.9, "film's_largest_move_Å": 0.6}, {"top_eV": 1.79, "neighbours_at_the_top_Å": "O 2.19, O 2.20, O 2.31, O 2.58, Hf 2.69, La 2.71, La 2.91", "next_site_eV": 1.01, "neighbours_there_Å": "O 2.09, O 2.12, O 2.45, Hf 2.77, La 2.98, La 3.04", "guest_moves_Å": 4.5, "film's_largest_move_Å": 0.9, "lesser_sites_passed": 1}, {"top_eV": 1.52, "neighbours_at_the_top_Å": "O 2.07, O 2.17, O 2.32, Hf 2.66", "next_site_eV": 1.03, "neighbours_there_Å": "O 2.08, O 2.16, O 2.47, La 2.66, Hf 2.81, La 3.23", "guest_moves_Å": 3.7, "film's_largest_move_Å": 0.4, "lesser_sites_passed": 2}, {"top_eV": 1.84, "neighbours_at_the_top_Å": "O 2.24, O 2.29, O 2.40, La 2.58, O 2.65, La 2.69, Hf 2.73", "next_site_eV": 1.1, "neighbours_there_Å": "O 2.00, O 2.05, La 2.69, La 2.83", "guest_moves_Å": 2.9, "film's_largest_move_Å": 1.7, "lesser_sites_passed": 2}, {"top_eV": 1.58, "neighbours_at_the_top_Å": "O 2.15, O 2.23, La 2.67, La 2.84", "next_site_eV": 1.29, "neighbours_there_Å": "O 2.21, O 2.24, O 2.42, Hf 2.59, La 2.75, La 2.94, La 3.00", "guest_moves_Å": 1.6, "film's_largest_move_Å": 0.7}], "film's_bonds_changed_at_the_end": {"broken": {"Hf–O": 2, "La–O": 3}, "made": {"Hf–O": 1, "La–O": 7}}, "lasting_change_in_the_film_eV": -0.06}}}, "run_times": ["further relaxations at one charge, in r²SCAN at the searches' cutoff, in our DFT code, 2 runs (111 atoms): 110 to 117 s each on one H100.", "a stretch of the search for hops, in r²SCAN at the searches' cutoff, in our DFT code, 5 runs (111 atoms): 4 to 1,354 s each on one H100.", "searches for saddles and their ends with a learned potential, and not DFT, 4 runs (111 atoms): 313 to 391 s each on one shared H100.", "saddles from proposed paths, in r²SCAN at the searches' cutoff, in our DFT code, 2 runs (111 atoms): 96 to 108 s each on one H100.", "single points in r²SCAN, with the search for lower states, in our DFT code, 8 runs (110 to 111 atoms): 166 to 1,366 s each on 8 vCPUs (AMD EPYC 9755).", "single points in r²SCAN, then r²SCAN+rVV10, then PBEsol, with the search for lower states, in our DFT code, 6 runs (111 atoms): 388 to 535 s each on 8 vCPUs (AMD EPYC 9755).", "single points in HSE06, then DD-PBE0, with the search for lower states, in our DFT code, 6 runs (111 atoms): 46 to 62 s each on one H100.", "relaxations of the film with the guest taken out, in r²SCAN at the searches' cutoff, in our DFT code, 2 runs (110 atoms): 474 to 695 s each on 4 vCPUs (AMD EPYC 9755).", "bands that could complete a lower chain, in r²SCAN at the searches' cutoff, in our DFT code, 2 runs (111 atoms): 31 to 68 s each on one H100."]}